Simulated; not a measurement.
{"series": "Loss of vinyl from MMe(vinyl) as a radical, in the gas", "what_changes": "the central atom, M", "about": "These values are gathered from the members' own records, and the series may have further members that aren't given here. A pair of members is compared in the methods that have both. The methods disagree on it if two put it in opposite orders, each by more than any stated margin, and it's otherwise too close to tell if one is within that margin. Signs are counted likewise. A percentage is null where the mean size is within the margin. Agreement between methods doesn't show that they're right.", "quantities": [{"quantity": "the reaction's enthalpy at 298 K, in kJ/mol", "methods_and_checks": ["Single points, in Gaussian bases, on PBE0-D3(BJ) structures, with shared vibrational and spin–orbit terms. CCSD(T) is in a triple-zeta basis, with MP2's correction to quadruple zeta. A member may never have been made. The check that follows covers only the members that are marked as within it. On 36 measured main-group bond enthalpies (nearly all to H, halogens or alkyls, and none of them to Ga or In), ωB97M-V is off by a mean of 10 kJ/mol (3.1%), and passes the marks that were set beforehand."], "members": [{"member": "ZnMe(vinyl)", "ωB97M-V": 339.7, "PBE0-D3(BJ)": 324.8, "r²SCAN-D4": 315.8, "ωB97M(2)": 346.6, "CCSD(T)": 351.2}, {"member": "SeMe(vinyl)", "ωB97M-V": 302.9, "PBE0-D3(BJ)": 306.1, "r²SCAN-D4": 293.8, "ωB97M(2)": 314.0, "CCSD(T)": 307.7}, {"member": "TeMe(vinyl)", "note": "TeMe has a degenerate ground state, whose spin–orbit lowering (about 22 kJ/mol to first order) is treated only roughly, and may be missed in part or wholly. Every method shares that error.", "ωB97M-V": 254.4, "PBE0-D3(BJ)": 257.4, "r²SCAN-D4": 243.5, "ωB97M(2)": 265.4, "CCSD(T)": 260.8}], "agreement": {"margin": 4.0, "all methods": {"on_each_member's_sign": {"agree": 3, "disagree": 0}, "on_each_pair's_order": {"agree": 3, "disagree": 0}}, "PBE0-D3(BJ) against ωB97M-V": {"on_each_member's_sign": {"agree": 3, "disagree": 0}, "on_each_pair's_order": {"agree": 3, "disagree": 0}, "mean_difference": -2.9, "mean_absolute_difference_as_percent_of_the_mean_size": 2.4, "mean_absolute_difference_in_changes_between_members_as_percent_of_their_mean_size": 21.2}, "r²SCAN-D4 against ωB97M-V": {"on_each_member's_sign": {"agree": 3, "disagree": 0}, "on_each_pair's_order": {"agree": 3, "disagree": 0}, "mean_difference": -14.6, "mean_absolute_difference_as_percent_of_the_mean_size": 4.9, "mean_absolute_difference_in_changes_between_members_as_percent_of_their_mean_size": 17.4}, "ωB97M(2) against ωB97M-V": {"on_each_member's_sign": {"agree": 3, "disagree": 0}, "on_each_pair's_order": {"agree": 3, "disagree": 0}, "mean_difference": 9.67, "mean_absolute_difference_as_percent_of_the_mean_size": 3.2, "mean_absolute_difference_in_changes_between_members_as_percent_of_their_mean_size": 4.9}, "CCSD(T) against ωB97M-V": {"on_each_member's_sign": {"agree": 3, "disagree": 0}, "on_each_pair's_order": {"agree": 3, "disagree": 0}, "mean_difference": 7.57, "mean_absolute_difference_as_percent_of_the_mean_size": 2.5, "mean_absolute_difference_in_changes_between_members_as_percent_of_their_mean_size": 7.9}}}, {"quantity": "the length of the bond that breaks, in Å", "methods_and_checks": ["Relaxed in PBE0-D3(BJ), in the DFT code. On 33 measured gas-phase bond lengths, PBE0-D3(BJ) is off by a mean of 0.009 Å (0.5%), and passes the marks that were set beforehand."], "members": [{"member": "ZnMe(vinyl)", "PBE0-D3(BJ)": 1.915}, {"member": "SeMe(vinyl)", "PBE0-D3(BJ)": 1.881}, {"member": "TeMe(vinyl)", "PBE0-D3(BJ)": 2.083}]}]}